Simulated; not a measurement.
{"formula": "Zn4P6ON12", "space_group": "I-43m", "property": "surface energy and band edges", "of": {"face": "(1 1 0)", "termination": "half a plane of P, with 2 N at 0.22 Å, Zn at 1.15 Å and P2N3 at 1.36 Å beneath it as cut"}, "method": {"name": "r²SCAN on a slab, with HSE06 for the band edges that are marked so", "program": "dft", "known_error": "In our tests on ten faces, ionisation energies were on average 0.4 eV off in HSE06 and 0.8 in r²SCAN, and up to 1.1 and 1.7 too low (MgO), and seven faces' affinities 0.3 and 0.4 eV off on average, and up to 0.9 and 1.2; the surface energy is untested."}, "notes": ["The band edges are the crystal's own, and leave out the face's states in the gap.", "The cut leaves half of one plane on each side, and a face that ends in a whole plane can have very different values.", "The cut breaks 8.8 P–N (1.63 Å) and 8.8 Zn–N (2.03 Å) bonds per nm², for the two new faces together.", "The slab is bare and stoichiometric. A learned potential (PET-OMat) chose its cut and starting positions, from which r²SCAN relaxed it, with its middle held. A reconstruction may have been missed.", "The remaining notes are on the crystal's structure and ground state.", "The gap in r²SCAN is typically 20 to 30% too narrow, by our tests."], "caution": "Some of these results are doubtful; see the notes after them.", "structure": {"cell": {"a": 8.023}, "sites": [["Zn", "8c", 0.1483, 0.1483, 0.1483], ["P", "12d", 0.25, 0.5, 0], ["O", "2a", 0, 0, 0], ["N", "24g", 0.1374, 0.1374, 0.4015]], "relaxed_in": "r²SCAN", "starting_structure": "a calculated one from the Materials Project", "slab": {"atoms": 138, "thickness_A": 17.0, "surface_cell": {"a": 6.95, "b": 13.31, "gamma": 100.0}}}, "values": {"surface_energy_J_per_m2": 2.53, "ionisation_energy_eV": 7.21, "electron_affinity_eV": 3.69, "ionisation_energy_hse06_eV": 7.84, "electron_affinity_hse06_eV": 3.2, "gap_at_face_eV": 1.57, "filled_surface_states_above_valence_top_eV": 1.52, "empty_surface_states_below_conduction_bottom_eV": 0.43, "tensile_surface_stress_averaged_over_directions_N_per_m": 3.8, "outer_atoms_move_out_from_slab_middle_A": {"P": 0.12}}, "ground_state": {"method": "r²SCAN", "program": "dft", "energy_above_hull_meV_per_atom": 0, "magnetic_order": "none"}, "notes_on_the_results": {"notes": ["Relaxing forms new N–N bonds of 1.54 Å.", "It moves N atoms by up to 1.7 Å, so the values are of a face that has rearranged, and may no longer end as it was cut.", "The face's states suggest that broken P–N bonds are left dangling, and a face that rebonds can have a far lower energy and other band edges.", "Another cut of this face, which the learned potential puts about as low or lower, wasn't calculated to the end or failed a check."]}, "run_times": {"this_property": ["The learned potential PET-OMat, first guess at the structure, which DFT may not use (23 atoms): 10 s on 4 vCPUs (AMD EPYC).", "The learned potential PET-OMat, screening and relaxations of candidate slabs, 5 runs: from 2.4 min (at most 128 atoms, 1 face) to 14 min (at most 128 atoms, 6 faces) on 16 vCPUs (AMD EPYC), summing to 36 min.", "r²SCAN single point, 19 runs: from 10 s (92 atoms, 2 k-points, cell with vacuum) to 6.3 min (138 atoms, 40 k-points, cell with vacuum) on 16 vCPUs (AMD EPYC), summing to 31 min.", "r²SCAN single point, 6 runs: from 11 s (23 atoms, 54 k-points) to 48 s (46 atoms, 30 k-points) on 4 vCPUs (AMD EPYC), summing to 2.7 min.", "r²SCAN relaxation in a fixed cell, 7 runs (cell with vacuum): from 22 s (69 atoms, 4 k-points, 8 steps) to 6.5 min (138 atoms, 24 k-points, 8 steps) on 16 vCPUs (AMD EPYC), summing to 14 min.", "r²SCAN single point with band energies, 2 runs (cell with vacuum): 92 s (115 atoms, 16 k-points, bands at 16 k-points) and 2.4 min (138 atoms, 6 k-points, bands at 17 k-points) on 16 vCPUs (AMD EPYC).", "r²SCAN single point with band energies (23 atoms, 3×3×3 k-mesh, bands at 1 k-point): 9 s on 4 vCPUs (AMD EPYC).", "HSE06 single point with band energies (23 atoms, 3×3×3 k-mesh, bands at 4 k-points): 20 s on 16 vCPUs (AMD EPYC).", "HSE06 single point, 3 runs (cell with vacuum): from 62 s (69 atoms, 4 k-points) to 3.7 min (92 atoms, 6 k-points) on 16 vCPUs (AMD EPYC), summing to 5.9 min.", "Together these used 24 vCPU-hours.", "These runs were for 6 cuts of its faces together."]}}